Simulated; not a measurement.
{"formula": "Ag2CuPS4", "space_group": "I-4", "property": "lattice thermal conductivity", "of": {"temperature_K": 600}, "method": {"name": "the phonons' Boltzmann equation with three-phonon, four-phonon and isotope scattering, and wave-like tunnelling between branches, on forces from r²SCAN", "program": "The DFT code, phono3py 4.13 and FourPhonon 1.3, with our own scripts for the force constants", "known_error": "In our tests near 300 K, some in PBEsol, crystals that were too anharmonic for this method or had imaginary modes came out at 0.3 to 4 times the measured value."}, "notes": ["Ag and Cu are ordered here on sites with like surroundings, over which a real sample may mix them at random. The conductivity is the ordered model's. Scattering by disorder is left out, so the disordered alloy's may be several times lower, above all where it mixes unlike masses.", "An element's sites are numbered in the order in which the structure lists them.", "Wavevectors q are in the reciprocal axes of the conventional cell.", "The remaining notes are on the crystal's structure and ground state.", "r²SCAN puts Cu's and Ag's filled d levels too high, so such a compound's gap is typically 0.6 to 1.1 eV too narrow, and can close."], "caution": "Some of these results are doubtful; see the notes after them.", "structure": {"cell": {"a": 5.645, "c": 10.004}, "sites": [["Ag", "2a", 0, 0, 0], ["Ag", "2c", 0, 0.5, 0.25], ["Cu", "2b", 0, 0, 0.5], ["P", "2d", 0, 0.5, 0.75], ["S", "8g", 0.1927, 0.27, 0.6307]], "relaxed_in": "r²SCAN", "starting_structure": "a calculated one from the Alexandria database"}, "values": {"conductivity_W_per_m_K": null}, "ground_state": {"method": "r²SCAN", "program": "dft", "energy_above_hull_meV_per_atom": 7, "magnetic_order": "none"}, "notes_on_the_results": {"notes": ["The conductivity isn't settled, since in displacements as large as thermal motion's at 600 K the cubic forces are 31.9% of the harmonic ones, and we trust force constants of the lattice at rest only up to 30%. The fitted force constants give no imaginary phonon.", "Its phonons' widths are on average 20.0% of their frequencies, counting none as over 100%, where we trust this perturbation theory only up to 8%. Without four-phonon scattering, whose calculated rates are unsure once they are so high, the mean width would be 13.2%. The solution itself came to 0.40 W/(m K), as a mean over directions. That and the figures below may be far off, and count as no values. In our tests, crystals that were too anharmonic mostly came out at 0.4 to 0.9 times their measured conductivities, but CuI at 4 times. The force constants were fitted to the forces in 178 randomly displaced supercells, with Born charges found by perturbation theory with r²SCAN.", "By direction, the solution came to 0.43 W/(m K) in the plane of a and b, and 0.35 along c.", "The heat capacity is 2.02 MJ/(m³ K). In displacements as large as classical thermal motion's, the cubic forces are 32% of the harmonic ones. The strongest bonds set that figure, which says little of a loosely held atom. Over all the modes, most of which carry little heat, the phonons' widths are on average 20.0% of their frequencies, and would be 13.2% without four-phonon scattering. Four-phonon collisions make 44% of the scattering of those that carry the heat.", "Half of the heat is carried by phonons below 37 cm⁻¹, and nine tenths below 238, in a spectrum that reaches 510 and whose widest gap runs from 389 to 475. Half is carried by free paths of over 0.79 nm, in modes that hold 3.0% of the heat capacity. Half is carried by phonons that are faster than 1.2 km/s, and half by those that live longer than 0.70 ps. These medians follow whichever modes still carry the heat, so more scattering can raise them.", "By frequency, in steps of 50 cm⁻¹ from zero, the shares of the heat are 69, 12, 3, 4, 2, 2, 1, 0, 0 and 6%. By branch, counted from the lowest at each wavevector, the first 6 carry 11, 16, 14, 11, 20 and 6%, and the other 18 together 23%.", "These are the 8 modes with the largest shares of the heat on this mesh of 1,210 wavevectors, each with its number of equivalent wavevectors, its frequency, speed and lifetime, and their joint share: branch 5 at q = (0, 0, 1/5), ×2, 26 cm⁻¹, 3.6 km/s, 4.6 ps, 5.0%; branch 5 at q = (1/11, 1/11, 0), ×4, 34 cm⁻¹, 4.2 km/s, 2.3 ps, 4.5%; branch 5 at q = (1/11, 0, 1/5), ×8, 37 cm⁻¹, 3.2 km/s, 1.6 ps, 4.2%; branch 4 at q = (1/11, 0, 0), ×4, 23 cm⁻¹, 4.1 km/s, 1.1 ps, 2.4%; branch 5 at q = (1/11, 1/11, 1/5), ×8, 44 cm⁻¹, 3.0 km/s, 1.0 ps, 2.1%; branch 2 at q = (1/11, 0, 0), ×4, 11 cm⁻¹, 2.0 km/s, 3.1 ps, 1.6%; branch 2 at q = (1/11, 1/11, 1/5), ×8, 17 cm⁻¹, 1.5 km/s, 2.0 ps, 1.0%; branch 5 at q = (2/11, 0, 0), ×4, 44 cm⁻¹, 3.1 km/s, 0.95 ps, 0.9%. The modes nearest Γ also stand for the longer waves that the mesh misses, so their shares, and those of the lowest frequencies, depend on the mesh. The four-phonon rates are sampled at random, so the lifetime and share of a mode that is scattered mostly that way can be far off.", "It would be 32% higher without four-phonon scattering, the same with one isotope of each element, and 1% lower by relaxation times, which treat every collision as resisting the flow. Tunnelling between modes gives 71% of it, or 0.29 W/(m K), which is left out of the shares of the heat above. Our own correction for the longest sound waves, which phono3py's mesh samples poorly, gives 3% of the conductivity. In grains of 100 nm, whose walls scatter every phonon, it is 0.40 W/(m K), or 100% as much. Of the heat in those grains, tunnelling aside, half is carried below 37 cm⁻¹ and nine tenths below 254, and the lowest three branches carry 41%. With the bulk crystal's tunnelling, the conductivity within such a grain is 0.43 W/(m K) along a, 0.43 along b and 0.35 along c. Tunnelling isn't calculated again for the mean values without four-phonon scattering, with one isotope of each element and in grains, but is held at 0.29 W/(m K).", "By the fitted force constants, the lowest optical mode at Γ is 19 cm⁻¹, moving the atoms mostly perpendicular to c, with 75% of its kinetic energy on Ag (46% on Ag2 and 28% on Ag1) and 16% on S; and the lowest mode of the waves that double the cell, at q = (1/2, 0, 1/2), is 27 cm⁻¹, with 68% of its kinetic energy on Ag (34% on Ag2 and 34% on Ag1), 18% on S and 12% on Cu. Under 40 cm⁻¹ the fit can be off by tens of cm⁻¹, and can hide a weak instability.", "At 600 K its phonons are strongly damped. Heat then also shifts their frequencies, which is left out, and can change the value by a third or more.", "A separate calculation of its harmonic spectrum, by frozen waves, found no imaginary mode at its own wavevectors."]}, "run_times": {"this_property": ["Drawing of randomly displaced supercells: 2 s on 4 vCPUs (AMD EPYC).", "r²SCAN single point, 66 runs: from 7 s (40 atoms, 9 k-points) to 15 s (40 atoms, 12 k-points) on 16 vCPUs, summing to 11 min.", "r²SCAN single point, 116 runs: from 8 s (24 atoms, 12 k-points) to 32 s (32 atoms, 12 k-points) on 4 vCPUs (AMD EPYC), summing to 38 min.", "r²SCAN DFPT permittivity and Born charges with their ground state (8 atoms, 5×5×5 k-mesh, further k-points of its own for the field's response): 14 s on 16 vCPUs (AMD EPYC).", "phono3py and FourPhonon, phonon Boltzmann transport with three-phonon scattering and randomly sampled four-phonon processes, after a fit of force constants to given forces (8 atoms, 1,210 three-phonon q-points): 2.6 min on 16 vCPUs (AMD EPYC).", "Together these used 6.4 vCPU-hours."]}}